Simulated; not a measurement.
{"formula": "CuSbTeO6", "space_group": "P-31c", "property": "a calculation that gave no result", "of": {"calculation": "the phonons' Boltzmann equation", "settings": {"functional": "r2SCAN", "temperature": 300, "grain": 100}}, "method": {"name": "the phonons' Boltzmann equation, for the crystal as relaxed in r²SCAN", "program": "dft"}, "notes": ["The remaining notes are on the crystal's structure and ground state.", "r²SCAN binds monovalent Cu in oxides too weakly against divalent Cu and the metal, by about 0.1 eV for each Cu atom in our test against measurement. So it makes Cu₂O unstable against CuO and Cu, though the real one is stable.", "Without a U, r²SCAN can turn an insulating oxide or halide with moments into a metal.", "r²SCAN can give a metal moments that are too large, or that the real one lacks, and can choose the wrong order."], "caution": "The crystal's structure or ground state is in some doubt; see the notes after the results.", "structure": {"cell": {"a": 5.221, "c": 9.278}, "sites": [["Cu", "2b", 0, 0, 0], ["Sb", "2c", "1/3", "2/3", 0.25], ["Te", "2d", "2/3", "1/3", 0.25], ["O", "12i", 0.0069, 0.3632, 0.6347]], "relaxed_in": "r²SCAN", "starting_structure": "a calculated one from the Alexandria database"}, "ground_state": {"method": "r²SCAN", "program": "dft", "energy_above_hull_meV_per_atom": 121, "magnetic_order": "ferromagnetic", "kind_of_order_is_decided_in_this_method": false}, "notes_on_the_results": {"notes": ["The conductivity isn't settled, since in 1 of the first 2 pairs of displaced supercells the electrons settled with other magnetic moments than the crystal's at rest. The supercells have other k-points and another smearing than the ground state, which can change a metal's moments too.", "The remaining notes are on the crystal's structure and ground state.", "The magnetic order is undecided, since the lowest states are too close to rank with confidence."]}, "run_times": {"this_calculation": ["Drawing of randomly displaced supercells: 3 s on 4 vCPUs (AMD EPYC).", "r²SCAN single point, 4 runs (spin-polarised): from 36 s (54 atoms, 3×3×3 k-mesh) to 3.2 min (90 atoms, 18 k-points) on 16 vCPUs, summing to 8.5 min.", "Together these used 2.3 vCPU-hours."]}}